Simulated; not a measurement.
{"formula": "SrLa2Au3", "space_group": "P4/mmm", "property": "electric field gradients and quadrupole couplings", "method": {"name": "r²SCAN", "program": "dft", "known_error": "In our tests on 74 crystals, 83 quadrupole couplings of various elements lay typically 10% from the measured ones, and within 25% four times in five, though small ones can be far off."}, "notes": ["Spin–orbit coupling is left out, which can move the gradients at and beside Au. In our tests it moved some heavy elements' by next to nothing, and Bi's in Bi₂Se₃ by over half."], "caution": "Some of these results are doubtful; see the notes after them.", "structure": {"cell": {"a": 3.793, "c": 11.397}, "sites": [["Sr", "1a", 0, 0, 0], ["La", "2g", 0, 0, 0.3331], ["Au", "1d", 0.5, 0.5, 0.5], ["Au", "2h", 0.5, 0.5, 0.1843]], "relaxed_in": "r²SCAN", "starting_structure": "a calculated one from the Alexandria database"}, "values": {"sites": null}, "ground_state": {"method": "r²SCAN", "program": "dft", "energy_above_hull_meV_per_atom": 46, "magnetic_order": "none"}, "notes_on_the_results": {"notes": ["The gradients are for atoms at rest. Vzz is the tensor's principal value of largest size, in 10²¹ V/m², and η its asymmetry. C_Q is the size of eQVzz/h, for ¹⁹⁷Au, which has spin 3/2 and Q = +547 mb (Stone, IAEA, INDC(NDS)-0833, 2021). A site's number counts its element's sites in the structure's order. None is given as a value, since a gradient at Au didn't settle.", "At Au1, Vzz = −4.57 along c (towards a neighbouring Au) and η = 0, so ¹⁹⁷Au has C_Q = 60.5 MHz and its NQR line at 30.2 MHz. A coarser mesh of k-points changes it by 8%.", "The gradient at Au2 didn't settle, since its Vzz of about −0.98 changes by 0.35 on a coarser mesh of k-points.", "By Löwdin's projections, Au1's d orbitals hold 9.61 electrons, and dxy + dx²−y² − (dxz + dyz)/2 − dz² is −0.01, with z along the axis of Vzz. These counts move charge from anions to cations, so they compare only between sites with like neighbours, and to about 0.03 electron. A positive imbalance makes Vzz more positive, but uneven p orbitals, which aren't counted, often outweigh it.", "Vzz at other sites: Sr −1.21, La +0.71.", "At another element's site that isn't called unsure, a coarser mesh of k-points may change the gradient by up to a quarter, or by 0.04 × 10²¹ V/m² where it is small."]}, "run_times": {"this_property": ["r²SCAN single point with electric field gradients (6 atoms, 2,250 k-points, 800 eV cutoff): 36 s on 16 vCPUs (AMD EPYC).", "r²SCAN single point with electric field gradients (6 atoms, 1,152 k-points, 800 eV cutoff): 82 s on 4 vCPUs (AMD EPYC).", "r²SCAN single point (6 atoms, 486 k-points): 17 s on 4 vCPUs (AMD EPYC).", "Together these used 16 vCPU-minutes."]}}